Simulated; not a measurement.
{"formula": "Cs2B12I12", "space_group": "R-3", "property": "spin–orbit splittings at the band edges", "method": {"name": "r²SCAN with spin–orbit coupling", "program": "dft", "known_error": "In our tests on 11 semiconductors with no atom heavier than tellurium, r²SCAN's split-off energies were typically 5% under the measured ones (in Carrier and Wei, arXiv:cond-mat/0403409), while its gaps are usually too narrow, and its spin splittings have had only one test against measurement (Sakano et al., arXiv:1205.3005)."}, "notes": ["The bands, and so the gap, were made self-consistent with spin–orbit coupling, with no atom moved.", "The crystal has an inversion, which with time reversal keeps every level twofold, so no band's spins are split.", "Coordinates of k are in the reciprocal axes of the conventional cell.", "The remaining notes are on the crystal's structure and ground state.", "The gap in r²SCAN+rVV10 is typically 20 to 30% too narrow, by our tests.", "With spin–orbit coupling a gap in r²SCAN+rVV10 is usually too narrow, so it needn't be nearer the real one than the gap without."], "caution": "The crystal's structure or ground state is in some doubt; see the notes after the results.", "structure": {"cell": {"a": 10.412, "c": 49.985}, "sites": [["Cs", "6c", 0, 0, 0.1263], ["Cs", "6c", 0, 0, 0.2879], ["B", "18f", 0.0233, 0.1088, 0.527], ["B", "18f", 0.0385, 0.1755, 0.4935], ["B", "18f", 0.0348, 0.9229, 0.9731], ["B", "18f", 0.0562, 0.8748, 0.0064], ["I", "18f", 0.0224, 0.7546, 0.1831], ["I", "18f", 0.0488, 0.2458, 0.5616], ["I", "18f", 0.0472, 0.2557, 0.6509], ["I", "18f", 0.0765, 0.8236, 0.9384]], "relaxed_in": "r²SCAN+rVV10", "starting_structure": "a calculated one from the Materials Project"}, "values": {"r²SCAN_gap_without_the_coupling_eV": 2.04, "r²SCAN_gap_with_the_coupling_eV": 1.9, "valence_top_at": "zone-boundary point k = (0, 0.5, 1)", "conduction_bottom_at": "Γ", "valence_spin_splitting_meV": 0, "valence_spin_splitting_coefficient_α_eV_Å": 0, "conduction_spin_splitting_meV": 0, "conduction_spin_splitting_coefficient_α_eV_Å": 0}, "ground_state": {"method": "r²SCAN+rVV10", "program": "dft", "energy_above_hull_meV_per_atom": 0, "magnetic_order": "none"}, "notes_on_the_results": {"notes": ["Without the coupling, neither edge is a threefold level that lies clear of the other bands, so no split-off energy is given.", "The remaining notes are on the crystal's structure and ground state.", "The ground state's band edges weren't searched for again with spin–orbit coupling, so its gap with that may be too wide."]}, "run_times": {"this_property": ["r²SCAN single point, 2 runs (52 atoms): 24 s (32 k-points) and 28 s (16 k-points) on 16 vCPUs (Intel Xeon).", "r²SCAN single point with band energies, 5 runs (52 atoms, 16 k-points): from 13 s (bands at 8 k-points) to 60 s (bands at 15 k-points) on 16 vCPUs, summing to 2.6 min.", "r²SCAN+SOC single point with band energies (52 atoms, 16 k-points, with a search for the band edges over many further k-points): 76 s on 16 vCPUs (Intel Xeon).", "Together these used 75 vCPU-minutes."]}}